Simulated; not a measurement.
{"formula": "MoS2", "space_group": "P6_3/mmc", "property": "lattice thermal conductivity", "of": {"temperature_K": 300}, "method": {"name": "the phonons' Boltzmann equation with three-phonon, four-phonon and isotope scattering, and wave-like tunnelling between branches, on forces from r²SCAN+rVV10", "program": "The DFT code, phono3py 4.13 and FourPhonon 1.3, with our own scripts for the force constants", "known_error": "In our test of r²SCAN+rVV10 near 300 K on 14 crystals of layers or chains, and none of molecules, it was typically a factor of 1.4 from the measured value, and mostly too high."}, "notes": ["The conductivity is a mean over directions, for the perfect lattice as it is at 0 K, whether or not that survives to this temperature.", "The force constants were fitted to the forces in 92 randomly displaced supercells, with Born charges found by perturbation theory with r²SCAN.", "Across weak bonds the value is the least sure: in three layered crystals, other random supercells moved it by 11 to 24%, and the ratio of the best direction to the worst by up to 37%.", "The strongest bonds set the cubic forces' share, which says little of a loosely held atom.", "The carriers' medians are weighted by the heat that each mode carries, and that of the free path needn't be the product of the other two. These medians follow whichever modes still carry the heat, so more scattering can raise them.", "The carriers' speed along a direction is only its part that way, and the figures that name no direction are of the mean.", "Branches are counted from the lowest at each wavevector.", "The phonons' mesh has 2,205 wavevectors, and a listed mode's share of the heat is that of all its equivalent wavevectors together. The modes nearest Γ also stand for the longer waves that the mesh misses, so their shares, and those of the lowest frequencies, depend on the mesh.", "The grains' walls are taken to scatter every phonon.", "Wavevectors q are in the reciprocal axes of the conventional cell."], "caution": "The crystal's structure or ground state is in some doubt; see the notes after the results.", "values": {"conductivity_W_per_m_K": 68, "conductivity_by_axis_W_per_m_K": {"a": 100, "b": 100, "c": 4.4}, "isotopically_pure_conductivity_W_per_m_K": 82, "conductivity_in_100_nm_grains_W_per_m_K": 27, "lattice_thermal_diffusivity_mm2_per_s": 36, "isochoric_heat_capacity_MJ_per_m3_K": 1.92, "heat_carriers": {"median_free_path_nm": 160, "median_speed_km_per_s": 3.8, "median_lifetime_ps": 32, "percent_of_heat_capacity_that_carries_half_the_heat": 5.0}, "heat_carriers_along_the_best_direction": {"median_speed_km_per_s": 3.3, "median_lifetime_ps": 32, "percent_of_heat_capacity_that_carries_half_the_heat": 3.1}, "heat_carriers_along_the_worst_direction": {"median_speed_km_per_s": 1.7, "median_lifetime_ps": 110, "percent_of_heat_capacity_that_carries_half_the_heat": 0.11}, "frequency_below_which_heat_is_carried_cm-1": {"50%": 105, "90%": 167}, "percent_of_heat_by_frequency_cm-1": {"0 to 40": 7, "40 to 60": 14, "60 to 80": 12, "80 to 100": 10, "100 to 120": 16, "120 to 140": 16, "140 to 160": 11, "160 to 180": 8, "180 to 200": 2, "over 200": 4}, "percent_of_heat_by_branch": {"1": 18, "2": 17, "3": 14, "4": 17, "5": 18, "6": 14, "7 to 18": 2}, "modes_that_carry_the_most_heat": [{"branch": 4, "at": "q = (1/21, 0, 1/5)", "equivalent_wavevectors": 12, "frequency_cm-1": 41, "speed_km_per_s": 6.6, "lifetime_ps": 120, "percent_of_heat": 2.6}, {"branch": 4, "at": "q = (1/21, 0, 0)", "equivalent_wavevectors": 6, "frequency_cm-1": 40, "speed_km_per_s": 6.9, "lifetime_ps": 130, "percent_of_heat": 1.8}, {"branch": 5, "at": "q = (1/21, 1/21, 1/5)", "equivalent_wavevectors": 12, "frequency_cm-1": 69, "speed_km_per_s": 6.5, "lifetime_ps": 70, "percent_of_heat": 1.3}, {"branch": 5, "at": "q = (1/21, 0, 2/5)", "equivalent_wavevectors": 12, "frequency_cm-1": 45, "speed_km_per_s": 6.0, "lifetime_ps": 84, "percent_of_heat": 1.3}, {"branch": 2, "at": "q = (1/21, 0, 1/5)", "equivalent_wavevectors": 12, "frequency_cm-1": 26, "speed_km_per_s": 3.9, "lifetime_ps": 160, "percent_of_heat": 1.2}, {"branch": 5, "at": "q = (1/21, 1/21, 2/5)", "equivalent_wavevectors": 12, "frequency_cm-1": 71, "speed_km_per_s": 6.3, "lifetime_ps": 61, "percent_of_heat": 1.0}, {"branch": 2, "at": "q = (1/21, 0, 0)", "equivalent_wavevectors": 6, "frequency_cm-1": 24, "speed_km_per_s": 4.1, "lifetime_ps": 220, "percent_of_heat": 1.0}, {"branch": 5, "at": "q = (2/21, 1/21, 1/5)", "equivalent_wavevectors": 24, "frequency_cm-1": 102, "speed_km_per_s": 6.0, "lifetime_ps": 32, "percent_of_heat": 1.0}], "heat_capacity_weighted_anharmonic_linewidth_percent_of_frequency": 0.19, "cubic_forces_at_classical_thermal_displacements_percent_of_harmonic": 11, "four_phonon_percent_of_heat_carrying_phonons_scattering": 2, "tunnelling_percent_of_conductivity": 0}, "measured": ["The measured thermal conductivity of the lattice is 4.75 W/(m K), along c, at room temperature, by time-domain thermoreflectance, on a natural crystal (Jiang et al., arXiv:1704.02358, 2017).", "The measured thermal conductivity of the lattice is about 105 W/(m K), in the basal plane, by time-domain thermoreflectance, on a natural crystal (Zhu et al., Nature Communications, 2016).", "Defects scatter too, so a real sample's value tends to lie below a perfect crystal's.", "Measured: thermal conductivity 50 W/(m K) (multilayer, approximate).", "Measured: thermal conductivity 50 W/(m K) (in the basal plane, bulk).", "Measured: thermal conductivity 4.75 W/(m K) (along c, 295 K, time-domain thermoreflectance).", "Measured: thermal conductivity 52 W/(m K) (298 K, few-layer).", "Measured: thermal conductivity 52 W/(m K) (in the basal plane, 298 K, few-layer, laser-power-dependent Raman).", "Measured: thermal conductivity 3.5 W/(m K) (along c, 295 K, picosecond transient thermoreflectance)."], "structure": {"cell": {"a": 3.173, "c": 12.435}, "sites": [["Mo", "2c", "1/3", "2/3", 0.25], ["S", "4f", "1/3", "2/3", 0.6249]], "relaxed_in": "r²SCAN+rVV10", "starting_structure": "a measured one from the Crystallography Open Database"}, "ground_state": {"method": "r²SCAN+rVV10", "program": "dft", "energy_above_hull_meV_per_atom": 0, "magnetic_order": "none"}, "notes_on_the_results": {"notes": ["The conductivity would be 2% higher without four-phonon scattering, and 18% lower in the relaxation-time approximation.", "Our own correction for the longest sound waves, which phono3py's mesh samples poorly, gives 4% of the conductivity.", "A separate calculation of its harmonic spectrum, by frozen waves, found no imaginary mode at its own wavevectors.", "The remaining notes are on the crystal's structure and ground state.", "At its size, the gap in r²SCAN+rVV10 is typically 20 to 40% too narrow, by our tests, and can be under half the real one."]}, "run_times": {"this_property": ["Drawing of randomly displaced supercells: 1 s on 4 vCPUs (AMD EPYC).", "r²SCAN+rVV10 single point, 64 runs: from 20 s (30 atoms, 12 k-points) to 1.8 min (30 atoms, 24 k-points) on 16 vCPUs (Intel Xeon), summing to 47 min.", "r²SCAN+rVV10 single point, 32 runs: from 46 s (18 atoms, 24 k-points) to 2.4 min (24 atoms, 18 k-points) on 4 vCPUs (Intel Xeon), summing to 46 min.", "r²SCAN DFPT permittivity and Born charges with their ground state (6 atoms, 243 k-points, 400-point k-mesh for the field's response in a reduced basis): 81 s on 4 vCPUs (Intel Xeon).", "phono3py and FourPhonon, phonon Boltzmann transport with three-phonon scattering and randomly sampled four-phonon processes, after a fit of force constants to given forces (6 atoms, 2,205 three-phonon q-points): 4.5 min on 16 vCPUs (AMD EPYC).", "Together these used 17 vCPU-hours."]}}